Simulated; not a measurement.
{"formula": "Sc5Zr4", "space_group": "I4/mmm", "property": "magnetic ground state among collinear orders", "method": {"name": "r²SCAN", "program": "dft", "known_error": "On metals with no moment on V to Ni or in an f shell in our tests, it told rightly whether a magnet has a net moment or is an antiferromagnet in 4 of 7, gave moments to 7 of 18 that have no magnetic order, and made weak magnets' moments several times too large. Its competing phases and elements may have used any of our builds. Put on one zero, their energies agreed within 0.13 meV per atom in nine of ten, but about one magnetic run in fifty ended in another state."}, "notes": ["The moments are spins alone, and a site's is that within a sphere whose radius is about 0.4 of its atom's shortest bond."], "caution": "Some of these results are doubtful; see the notes after them.", "structure": {"cell": {"a": 9.75, "c": 4.538}, "sites": [["Sc", "2a", 0, 0, 0], ["Sc", "8i", 0.3266, 0, 0], ["Zr", "8h", 0.3324, 0.3324, 0]], "relaxed_in": "r²SCAN", "starting_structure": "a calculated one from the Alexandria database"}, "values": {"magnetic_order": "antiferromagnetic", "kind_of_order_is_decided_in_this_method": true, "net_moment_μB_per_formula_unit": 0.0, "site_moments_μB": {"Zr": [0.35, -0.35]}, "list_of_orders": [{"order": "the ground state's order (spins opposed in all of the Zr–Zr pairs at 3.21 Å)", "energy_meV_per_magnetic_atom": -4.3}, {"order": "no moments", "energy_meV_per_magnetic_atom": 0}]}, "ground_state": {"method": "r²SCAN", "program": "dft", "energy_above_hull_meV_per_atom": 67}, "notes_on_the_results": {"notes": ["By their coarse meshes of k-points, the list's energies can be several meV off.", "Spins are opposed in all of the Zr–Zr pairs at 3.21 Å and in all at 3.27 Å. Only some starts reach its moments, and DFT often gives such a metal moments that the real one lacks, so this one's may not be real.", "This is the lowest state found from 13 collinear starts. The list's distances and energies, per Zr, are from rougher runs with fewer k-points, on the structure relaxed from parallel spins. With the two compared states relaxed and with the full k-points, this state lies 4.8 meV per Zr below the state without moments."]}}